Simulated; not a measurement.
{"series": "Ions by the loss of Cp from MoCp(NH2)ₙ, in the gas", "what_changes": "the number of NH2 ligands, n", "about": "These values are gathered from the members' own records, and the series may have further members that aren't given here. A pair of members is compared in the methods that have both. The methods disagree on it if two put it in opposite orders, each by more than any stated margin, and it's otherwise too close to tell if one is within that margin. Signs are counted likewise. A percentage is null where the mean size is within the margin. Agreement between methods doesn't show that they're right.", "quantities": [{"quantity": "the threshold at 0 K of dissociative attachment, with the electron on what is lost, in eV", "methods_and_checks": ["A threshold is the least energy that an electron has to bring for the parts at rest, with no barrier or resonance calculated, and a negative one means that the step gives out energy. Single points in PySCF, in a triple-zeta basis with diffuse functions (quadruple zeta for CCSD(T)), on ωB97X-D3(BJ) structures, with a shared spin–orbit shift and, unless the value is vertical, zero-point energy. A member may never have been made. Each ion has the lowest form that any start reached. Other isomers weren't searched for, and may lie lower. Thresholds of attachment aren't checked against measurements."], "members": [{"member": "e⁻ + MoCp → Mo + Cp⁻", "ωB97M-V": 0.59, "PBE0-D3(BJ)": 0.47, "r²SCAN-D4": 0.41, "B2GP-PLYP-D3(BJ)": 0.65, "CCSD(T)": 0.54}, {"member": "e⁻ + MoCp(NH2) → Mo(NH2) + Cp⁻", "note": "Mo(NH2) keeps 1 imaginary mode, of up to 197i cm⁻¹, which pushing the atoms that way didn't remove.", "ωB97M-V": 2.08, "PBE0-D3(BJ)": 2.01, "r²SCAN-D4": 1.89, "B2GP-PLYP-D3(BJ)": 2.3, "CCSD(T)": 2.23}, {"member": "e⁻ + MoCp(NH2)2 → Mo(NH2)2 + Cp⁻", "note": "The doublet of MoCp(NH2)2 lies too close to its quartet to be sure of its spin. ", "ωB97M-V": 1.67, "PBE0-D3(BJ)": 1.6, "r²SCAN-D4": 1.56, "B2GP-PLYP-D3(BJ)": 1.73, "CCSD(T)": 1.69}], "agreement": {"margin": 0.05, "all methods": {"on_each_member's_sign": {"agree": 3, "disagree": 0}, "on_each_pair's_order": {"agree": 3, "disagree": 0}}, "PBE0-D3(BJ) against ωB97M-V": {"on_each_member's_sign": {"agree": 3, "disagree": 0}, "on_each_pair's_order": {"agree": 3, "disagree": 0}, "mean_difference": -0.0867, "mean_absolute_difference_as_percent_of_the_mean_size": 6.0, "mean_absolute_difference_in_changes_between_members_as_percent_of_their_mean_size": 3.4}, "r²SCAN-D4 against ωB97M-V": {"on_each_member's_sign": {"agree": 3, "disagree": 0}, "on_each_pair's_order": {"agree": 3, "disagree": 0}, "mean_difference": -0.16, "mean_absolute_difference_as_percent_of_the_mean_size": 11.1, "mean_absolute_difference_in_changes_between_members_as_percent_of_their_mean_size": 5.4}, "B2GP-PLYP-D3(BJ) against ωB97M-V": {"on_each_member's_sign": {"agree": 3, "disagree": 0}, "on_each_pair's_order": {"agree": 3, "disagree": 0}, "mean_difference": 0.113, "mean_absolute_difference_as_percent_of_the_mean_size": 7.8, "mean_absolute_difference_in_changes_between_members_as_percent_of_their_mean_size": 10.7}, "CCSD(T) against ωB97M-V": {"on_each_member's_sign": {"agree": 3, "disagree": 0}, "on_each_pair's_order": {"agree": 3, "disagree": 0}, "mean_difference": 0.04, "mean_absolute_difference_as_percent_of_the_mean_size": 5.1, "mean_absolute_difference_in_changes_between_members_as_percent_of_their_mean_size": 13.4}}}, {"quantity": "the threshold at 0 K of dissociative ionisation, in eV", "methods_and_checks": ["A threshold is the least energy that an electron has to bring for the parts at rest, with no barrier or resonance calculated, and a negative one means that the step gives out energy. Single points in PySCF, in a triple-zeta basis with diffuse functions (quadruple zeta for CCSD(T)), on ωB97X-D3(BJ) structures, with a shared spin–orbit shift and, unless the value is vertical, zero-point energy. A member may never have been made. Each ion has the lowest form that any start reached. Other isomers weren't searched for, and may lie lower. The check that follows covers only the members that are marked as within it. On 16 measured thresholds of dissociative ionisation (of halomethanes, three hydrides and three carbonyls), ωB97M-V is off by a mean of 0.25 eV (2.1%), which passes the limit of 3% that was set beforehand, as do its trends."], "members": [{"member": "e⁻ + MoCp → Mo⁺ + Cp + 2 e⁻", "ωB97M-V": 9.29, "PBE0-D3(BJ)": 9.4, "r²SCAN-D4": 9.57, "B2GP-PLYP-D3(BJ)": 9.45, "CCSD(T)": 9.44}, {"member": "e⁻ + MoCp(NH2) → Mo(NH2)⁺ + Cp + 2 e⁻", "ωB97M-V": 10.61, "PBE0-D3(BJ)": 10.51, "r²SCAN-D4": 10.36, "B2GP-PLYP-D3(BJ)": 10.86, "CCSD(T)": 10.76}, {"member": "e⁻ + MoCp(NH2)2 → Mo(NH2)2⁺ + Cp + 2 e⁻", "note": "The doublet of MoCp(NH2)2 lies too close to its quartet to be sure of its spin. ", "ωB97M-V": 10.29, "PBE0-D3(BJ)": 10.15, "r²SCAN-D4": 10.03, "B2GP-PLYP-D3(BJ)": 10.36, "CCSD(T)": 10.4}], "agreement": {"margin": 0.05, "all methods": {"on_each_member's_sign": {"agree": 3, "disagree": 0}, "on_each_pair's_order": {"agree": 3, "disagree": 0}}, "PBE0-D3(BJ) against ωB97M-V": {"on_each_member's_sign": {"agree": 3, "disagree": 0}, "on_each_pair's_order": {"agree": 3, "disagree": 0}, "mean_difference": -0.0433, "mean_absolute_difference_as_percent_of_the_mean_size": 1.2, "mean_absolute_difference_in_changes_between_members_as_percent_of_their_mean_size": 18.9}, "r²SCAN-D4 against ωB97M-V": {"on_each_member's_sign": {"agree": 3, "disagree": 0}, "on_each_pair's_order": {"agree": 3, "disagree": 0}, "mean_difference": -0.0767, "mean_absolute_difference_as_percent_of_the_mean_size": 2.6, "mean_absolute_difference_in_changes_between_members_as_percent_of_their_mean_size": 40.9}, "B2GP-PLYP-D3(BJ) against ωB97M-V": {"on_each_member's_sign": {"agree": 3, "disagree": 0}, "on_each_pair's_order": {"agree": 3, "disagree": 0}, "mean_difference": 0.16, "mean_absolute_difference_as_percent_of_the_mean_size": 1.6, "mean_absolute_difference_in_changes_between_members_as_percent_of_their_mean_size": 13.6}, "CCSD(T) against ωB97M-V": {"on_each_member's_sign": {"agree": 3, "disagree": 0}, "on_each_pair's_order": {"agree": 3, "disagree": 0}, "mean_difference": 0.137, "mean_absolute_difference_as_percent_of_the_mean_size": 1.4, "mean_absolute_difference_in_changes_between_members_as_percent_of_their_mean_size": 3.0}}}, {"quantity": "the threshold at 0 K of dissociative attachment, with the electron on what remains, in eV", "methods_and_checks": ["A threshold is the least energy that an electron has to bring for the parts at rest, with no barrier or resonance calculated, and a negative one means that the step gives out energy. Single points in PySCF, in a triple-zeta basis with diffuse functions (quadruple zeta for CCSD(T)), on ωB97X-D3(BJ) structures, with a shared spin–orbit shift and, unless the value is vertical, zero-point energy. A member may never have been made. Each ion has the lowest form that any start reached. Other isomers weren't searched for, and may lie lower. Thresholds of attachment aren't checked against measurements."], "members": [{"member": "e⁻ + MoCp → Mo⁻ + Cp", "ωB97M-V": 1.76, "PBE0-D3(BJ)": 1.86, "r²SCAN-D4": 1.77, "B2GP-PLYP-D3(BJ)": 1.92, "CCSD(T)": 1.66}, {"member": "e⁻ + MoCp(NH2) → Mo(NH2)⁻ + Cp", "ωB97M-V": 3.25, "PBE0-D3(BJ)": 3.34, "r²SCAN-D4": 3.18, "B2GP-PLYP-D3(BJ)": 3.62, "CCSD(T)": 3.36}, {"member": "e⁻ + MoCp(NH2)2 → Mo(NH2)2⁻ + Cp", "note": "The doublet of MoCp(NH2)2 lies too close to its quartet to be sure of its spin. Its own record has more doubts.", "ωB97M-V": 2.91, "PBE0-D3(BJ)": 3.04, "r²SCAN-D4": 2.99, "B2GP-PLYP-D3(BJ)": 3.15, "CCSD(T)": 2.93}], "agreement": {"margin": 0.05, "all methods": {"on_each_member's_sign": {"agree": 3, "disagree": 0}, "on_each_pair's_order": {"agree": 3, "disagree": 0}}, "PBE0-D3(BJ) against ωB97M-V": {"on_each_member's_sign": {"agree": 3, "disagree": 0}, "on_each_pair's_order": {"agree": 3, "disagree": 0}, "mean_difference": 0.107, "mean_absolute_difference_as_percent_of_the_mean_size": 4.0, "mean_absolute_difference_in_changes_between_members_as_percent_of_their_mean_size": 2.7}, "r²SCAN-D4 against ωB97M-V": {"on_each_member's_sign": {"agree": 3, "disagree": 0}, "on_each_pair's_order": {"agree": 3, "disagree": 0}, "mean_difference": 0.00667, "mean_absolute_difference_as_percent_of_the_mean_size": 2.0, "mean_absolute_difference_in_changes_between_members_as_percent_of_their_mean_size": 10.1}, "B2GP-PLYP-D3(BJ) against ωB97M-V": {"on_each_member's_sign": {"agree": 3, "disagree": 0}, "on_each_pair's_order": {"agree": 3, "disagree": 0}, "mean_difference": 0.257, "mean_absolute_difference_as_percent_of_the_mean_size": 9.7, "mean_absolute_difference_in_changes_between_members_as_percent_of_their_mean_size": 14.1}, "CCSD(T) against ωB97M-V": {"on_each_member's_sign": {"agree": 3, "disagree": 0}, "on_each_pair's_order": {"agree": 3, "disagree": 0}, "mean_difference": 0.01, "mean_absolute_difference_as_percent_of_the_mean_size": 2.9, "mean_absolute_difference_in_changes_between_members_as_percent_of_their_mean_size": 14.1}}}]}